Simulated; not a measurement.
{"formula": "V2O3F", "space_group": "Cmcm", "property": "effective masses", "method": {"name": "r²SCAN+U without spin–orbit coupling or phonons, as the bare bands' conductivity masses, averaged over each edge's carriers at 300 K", "program": "The DFT code and BoltzTraP2 26.3.1"}, "notes": ["A carrier's mass is the harmonic mean over directions.", "The distance to the next band is the least at one k-point, among the states within 0.1 eV of the edge.", "The masses are averaged over magnetic domains.", "The moments are held in their order, which a real crystal may have lost at 300 K. Another order, even of nearly the same energy, can halve or double a heavy mass.", "These masses can depend strongly on the U, and with the same U two codes differed by a quarter in one of our tests. Real carriers in such a crystal may hop as small polarons, which are left out.", "The remaining notes are on the crystal's structure and ground state.", "In our tests on oxides, the gap in r²SCAN with a U missed measured ones by 0.5 eV on average, and was about as often too wide as too narrow.", "r²SCAN+U can choose the wrong magnetic order, or give one to a crystal that really has none."], "caution": "Some of these results are doubtful; see the notes after them.", "values": {"electron_mass_mₑ": 12, "electron_masses_by_direction_mₑ": {"along a": 9.8, "along b": 12, "along c": 15}, "electron_density_of_states_mass_mₑ": 15, "effective_density_of_conduction_states_at_300_K_per_cm3": 1.5e+21, "distance_to_the_next_conduction_band_of_its_spin_eV": 0.0, "hole_mass_mₑ": 9.4, "hole_masses_by_direction_mₑ": {"along a": 6.0, "along b": 11, "along c": 17}, "hole_density_of_states_mass_mₑ": 7.3, "effective_density_of_valence_states_at_300_K_per_cm3": 5e+20, "distance_to_the_next_valence_band_of_its_spin_eV": 0.0}, "structure": {"cell": {"a": 6.281, "b": 7.183, "c": 5.753}, "sites": [["V", "4a", 0, 0, 0], ["V", "4c", 0, 0.435, 0.25], ["O", "4c", 0, 0.1946, 0.25], ["O", "8e", 0.3087, 0, 0], ["F", "4c", 0, 0.8103, 0.25]], "relaxed_in": "r²SCAN+U (U = 1 eV on V)", "starting_structure": "a calculated one from the Materials Project"}, "ground_state": {"method": "r²SCAN+U", "program": "dft", "energy_above_hull_meV_per_atom": 0, "magnetic_order": "antiferromagnetic"}, "notes_on_the_results": {"notes": ["The gap of these bands, 1.31 eV, is well under HSE06's, 2.70, but HSE06 can overstate the gaps of such compounds, so either may be the nearer.", "The magnetic cell is twice as large as the crystal's primitive cell. That folds the bands, so the next band can be the same one, brought from another wavevector.", "The remaining notes are on the crystal's structure and ground state.", "In its magnetic order, a distortion shifts atoms by up to 0.01 Å, which is averaged out in the structure that is given."], "on_the_method": {"known_error": "We have no test on magnets or on bands as narrow as its electrons' and holes', whose masses depend strongly on the functional and the U, and whose real carriers often hop as small polarons."}}, "run_times": {"this_property": ["r²SCAN+U single point with band energies, 6 runs (24 atoms, 144 k-points, spin-polarised): from 21 s (bands at 1 k-point) to 1.9 min (bands at 320 k-points) on 16 vCPUs (AMD EPYC), summing to 6.8 min.", "BoltzTraP2, band interpolation and Boltzmann transport (24 atoms, 20 bands, 383 irreducible k-points): 13 s on 4 vCPUs (AMD EPYC).", "Together these used 1.8 vCPU-hours."]}}